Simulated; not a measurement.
{"step": "Ni(tmeda)Cl* + Al(CH3)3Cl* → Ni(tmeda)(CH3)Cl* + Al(CH3)2Cl*", "abbreviations": {"tmeda": "tetramethylethylenediamine, C6H16N2"}, "face": "NiAl(110)", "about": "Part of a network of reactions for the thermal atomic layer deposition of NiAl on itself. The slab was cut from the crystal at rev-vdW-DF2's lattice (a = 2.881 Å), and is 6.2 Å thick, with its lowest 50% of atoms held and Al and Ni outermost. In rev-vdW-DF2 it had the lowest surface energy of 8 endings of 5 low-index faces that aren't polar, each in its smallest cell, at chemical potentials midway between those of the film's equilibria with its two neighbouring solids. In rev-vdW-DF2's tests of this slab with Cl, CO and an adatom, a finer k-mesh than the energies' moved an energy of adsorption by up to 0.02 eV (1.2%), a wider cell (where the site was the same) by 0.01 eV (1.1%), and more held layers by 0.04 eV (2.9%), where the percentages are of those energies' mean size.", "method": "Plane-wave PAW DFT in our DFT code. rev-vdW-DF2 made the structures and vibrations, from starts that learned potentials proposed, and r²SCAN+rVV10, optB88-vdW and RPBE are single points on those structures. optB88-vdW is close kin to rev-vdW-DF2, so their agreement shows little, and RPBE has no dispersion, so it binds large fragments too weakly. A star marks what is adsorbed. Each fragment is alone in its cell on a clean face, where a film that grows is crowded and rough. Energies are electronic, with no zero-point energy unless they say so. The slab is Al56Ni56, with its lowest 56 atoms held, in a cell of 1.64 nm² by 25 Å, with a dipole correction. Its k-mesh is 2×2 shifted for structures and 3×3 for energies, which are extrapolated from a Gaussian smearing of 0.2 eV. Each energy had a search for lower electronic states. rev-vdW-DF2's also tested for a magnet, and the other methods have spin only where it found one. Wavenumbers are with the slab held still, so by the reduced mass the stretch of a bond to one of its atoms is too low, by up to about half where that atom is much the lighter. Reactants and products are each at their lowest found, and apart, from runs that aren't among those timed here. For a metal complex that any cycle doses, a whole silane, H2, O2, O3 and N2O, that is only among the forms in which it lands from the gas. Atoms count as bonded within 1.22 times the sum of their covalent radii plus 0.1 Å, and hollows of different stacking aren't told apart.", "search": "The learned potential PET-MAD began 36 scans and 80 guesses with the bonds half made, and refined the lowest. Another learned potential climbed from 32 copies of the lowest tops. A second search began from a low pose of Ni(tmeda)Cl* that DFT had relaxed. DFT tried 2 of the lowest paths, and a lower one may exist. Moves between sites and conformers are taken to be faster than the step. One calculator jumped between all these structures, which is the likely cause of any warning on its trajectory's energy.", "known_errors": ["Against 15 barriers of small molecules on Ru, Rh, Ir and NiAl, derived from measurements (three are those of functionals that match molecular beams, one of them RPBE), the mean absolute error was 0.41 eV (46% of the mean size) in rev-vdW-DF2, 0.50 (55%) in r²SCAN+rVV10, 0.35 (39%) in optB88-vdW and 0.16 (18%) in RPBE. On average rev-vdW-DF2 put the 7 from the gas 0.56 eV (77%) too low, the 5 splittings on the surface 0.29 eV (31%) too low and the 3 recombinations 0.28 eV (22%) too high. In rev-vdW-DF2, 29 differences between them of over 0.2 eV (0.87 on average) were 58% off, and 86% had the right sign. So rev-vdW-DF2 missed our pass mark (0.2 eV and 25%, with differences under 50% off and 85% right in sign). RPBE met it. Trends between faces are barely tested. No measured case had a halogen, a precursor or a large ligand, or was on Mo or a silicide.", "In all 26 whole reactions that were checked against tabulated enthalpies (of metal halides, carbonyls and RuO₄), all four methods put the way from the gaseous precursor to the film too far uphill, by a mean 1.6 to 1.9 eV a molecule (47% to 57% of the mean size). Their spread doesn't show this error, and how it's shared among the steps is unknown.", "A random 162 steps were searched again on PET-MAD alone, about three times as hard and from another seed. In rev-vdW-DF2 its top was over 0.1 eV lower (about 14% of a typical barrier) in 24, and that much higher in 11. Only 10 of the lower ones were converged saddles that lead to the products, and those were at most 0.5 eV lower.", "As a test of the program alone, VASP made r²SCAN+rVV10 single points on the same structures for 1099 steps of smaller fragments without spin. Its barriers differed from our DFT code's by a mean 0.004 eV (0.6% of their mean size), and by at most 0.03."], "outcome": "On the lowest proposed path DFT couldn't converge this step's saddle, so the barrier is only an estimate, which may be too high or too low. The top is no stationary point: DFT relaxed it with its reacting coordinates held where PET-MAD's path was highest, and with springs on any other bond within the adsorbate that was about to part. Its distances from the slab were held too, as a first relaxation slid away from that point or was otherwise unsound. ", "reaction_energy_eV": {"rev-vdW-DF2": 0.18, "r²SCAN+rVV10": 0.11, "optB88-vdW": 0.22, "RPBE": 0.13, "range": "0.11 eV, 69% of their mean size (0.11 eV without RPBE)", "signs": "agree"}, "in_rev-vdW-DF2": {"apart": {"Ni(tmeda)Cl*": "Ni to 2 Al and 2 Ni; N to 1 Al; Cl to 1 Ni", "Al(CH3)3Cl*": "C to 1 Al; Cl to 1 Al", "Al(CH3)2Cl*": "Al to 1 Al and 1 Ni; Cl to 1 Al", "Ni(tmeda)(CH3)Cl*": "Ni to 1 Al and 2 Ni; C to 1 Al; Cl to 1 Al"}, "at_the_top": {"bonds_to_the_slab_Å": {"Ni1–Al(s)": [2.31, 2.39], "Ni1–Ni(s)": [2.61], "N6–Al(s)": [2.26], "Cl26–Ni(s)": [2.35], "Cl40–Ni(s)": [2.38]}, "own_bonds_Å": {"C2–N6": 1.48, "N6–C7": 1.48, "N6–C11": 1.49, "C11–C14": 1.52, "Ni1–N17": 2.14, "C14–N17": 1.48, "N17–C18": 1.48, "N17–C22": 1.48, "Ni1–Cl26": 2.42, "Al27–C28": 1.97, "Al27–C32": 1.98, "Ni1–C36": 2.22, "Al27–C36": 2.24, "Al27–Cl40": 2.3}, "bader_charge_e": -1.55, "bader_charges_e": {"Ni1": -0.31, "C2": 0.27, "N6": -1.08, "C7": 0.28, "C11": 0.28, "C14": 0.29, "N17": -0.92, "C18": 0.27, "C22": 0.3, "Cl26": -0.59, "Al27": 2.26, "C28": -0.68, "C32": -0.69, "C36": -0.67, "Cl40": -0.77}, "work_function_eV": {"clean": 4.87, "with_it": 4.01}, "d_band_centre_of_the_bonded_atoms_when_clean_eV": -1.54, "largest_move_of_a_slab_atom_Å": 0.31}}, "notes": ["Whatever has over nine atoms other than H is in a wider cell than the rest. Each energy is taken against its own cell's clean slab.", "Past the top further bonds part, to give Ni(tmeda)(CH3)* + Al(CH3)2Cl* + Cl*, so the path doesn't end at the equation's products, and any backward rate follows only from detailed balance."], "doubts": ["Some of these results are doubtful; see the notes after them."], "notes_on_the_results": {"doubts": ["Ni(tmeda)(CH3)Cl* is 0.14 eV higher in rev-vdW-DF2 in the lowest pose found with no bond past the usual limit.", "The minimum just before the top, with the reactants side by side, lies 0.12 eV below them apart, so the barrier from there is that much higher."]}, "run_times": ["a search for a fragment's poses with the learned potential PET-MAD (138 atoms): 1,000 s on 16 vCPUs (AMD EPYC).", "a search for a step's saddles with the learned potential PET-MAD, 2 runs (152 atoms): 4,412 to 4,841 s each on 16 vCPUs (AMD EPYC).", "rev-vdW-DF2 search for a saddle and its ends in our DFT code, with the learned potential PET-MAD choosing the steps, 2 runs (152 atoms): 4,782 to 10,000 s each on 16 vCPUs (AMD EPYC, Intel Xeon).", "rev-vdW-DF2 relaxation of a slab in our DFT code (112 atoms): 39 s on 16 vCPUs (AMD EPYC).", "rev-vdW-DF2 single point on a slab in our DFT code, with a search for lower electronic states, 3 runs (112 to 152 atoms): 30 to 943 s each on 16 vCPUs (AMD EPYC, Intel Xeon).", "r²SCAN+rVV10 single point on a slab in our DFT code, with a search for lower electronic states, 2 runs (112 to 152 atoms): 181 to 366 s each on 16 vCPUs (AMD EPYC).", "optB88-vdW single point on a slab in our DFT code, with a search for lower electronic states, 2 runs (112 to 152 atoms): 49 to 131 s each on 16 vCPUs (AMD EPYC).", "RPBE single point on a slab in our DFT code, with a search for lower electronic states, 2 runs (112 to 152 atoms): 39 to 85 s each on 16 vCPUs (AMD EPYC, Intel Xeon).", "searches for saddles and their ends with a learned potential, and not DFT (152 atoms): 46 s on one shared H100.", "rev-vdW-DF2 relaxation of a held top in our DFT code, with the learned potential PET-MAD choosing the steps, 2 runs (152 atoms): 157 to 181 s each on 16 vCPUs (AMD EPYC, Intel Xeon).", "rev-vdW-DF2 force constants of an adsorbate by finite differences in our DFT code, 7 runs (152 atoms): 812 to 2,934 s each on 16 vCPUs (AMD EPYC, Intel Xeon)."]}